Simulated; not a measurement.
{"formula": "LaCuO3", "space_group": "P2_1/c", "property": "orbital make-up of the electronic states", "method": {"name": "r²SCAN, with Löwdin's projections of the states", "program": "our DFT code", "known_error": "In our tests on 61 crystals, our DFT code and VASP agreed within 0.05 eV on a centre and 1 point on a share nine times in ten, but another choice of orbitals often changes a share by 10 to 60% of itself, and typically moves a centre by 0.1 eV, or by 0.3 for an early metal's d and 0.7 for a metal's p."}, "notes": ["Our DFT code projects the states on free atoms' orbitals, made orthogonal by Löwdin's method, and our own script averages over energy, so counts and shares are approximate.", "A shell's centre is the mean energy of the middle 80% of its filled states, over all its element's atoms, and its marks are the means around their 10% and 90% points. Its count includes its share of the bonds, so a formally empty shell has one too.", "What a shell has below the lowest energy that is counted, as in the 2s bands of N, O and F, is left out, so its count can be short.", "Energies are from the valence-band top, and states are counted down to −12 eV. A shell may have gaps between its marks, so its centre is a mean and needn't be a level. Weight in a distant band can pull a mark far out, and the centre too.", "The shares of the highest filled and the lowest empty state are means over any states that are degenerate with them. Those within 0.3 eV can differ, since a flatter band nearby can outweigh that state.", "The rest of the states lies in shells that aren't named, such as most elements' outer s, or in no orbital, as between the atoms. Most metals' empty p shells aren't projected on, so their neighbours' counts and shares take in part of that weight.", "The d shell of La is wide enough to take in part of the neighbours' states, so its weight in the filled states can be too high.", "The f shell of La is empty in the free atom, so its count is mixed in from other states, and its weight in the filled states depends much on the projection.", "r²SCAN puts the empty f levels of La too low, so their share of the lowest empty states can be too high.", "The remaining notes are on the crystal's structure and ground state.", "In our tests on oxides and fluorides of Cu or Ag that is beyond divalent, the gap in r²SCAN was typically 45 to 65% narrower than HSE06's, which may itself be too wide."], "values": {"filled_shells": {"La 5d": {"electrons_per_atom": 1.1, "centre_eV": -2.67, "lower_mark_eV": -4.8, "upper_mark_eV": -0.8}, "La 4f": {"electrons_per_atom": 0.2, "centre_eV": -1.68, "lower_mark_eV": -4.1, "upper_mark_eV": -0.4}, "Cu 3d": {"electrons_per_atom": 9.0, "centre_eV": -2.96, "lower_mark_eV": -5.1, "upper_mark_eV": -0.8}, "O 2p": {"electrons_per_atom": 4.8, "centre_eV": -2.34, "lower_mark_eV": -4.9, "upper_mark_eV": -0.5}}, "shares_within_0.3_eV_of_the_valence_band_top_percent": {"O 2p": 67, "Cu 3d": 26, "La 5d": 2, "La 4f": 1, "the rest": 3}, "shares_within_0.3_eV_of_the_conduction_band_bottom_percent": {"O 2p": 51, "Cu 3d": 38, "La 5d": 3, "La 4f": 1, "the rest": 6}, "shares_of_the_highest_filled_state_percent": {"O 2p": 68, "Cu 3d": 26, "La 5d": 1, "La 4f": 1, "the rest": 3}, "shares_of_the_lowest_empty_state_percent": {"O 2p": 48, "Cu 3d": 38, "La 5d": 4, "La 4f": 3, "the rest": 7}}, "structure": {"cell": {"a": 7.138, "b": 4.978, "c": 9.357, "beta": 115.57}, "sites": [["La", "4e", 0.2179, 0.2389, 0.1317], ["Cu", "4e", 0.4098, 0.7199, 0.0313], ["O", "4e", 0.1491, 0.7231, 0.5166], ["O", "4e", 0.3218, 0.0983, 0.4197], ["O", "4e", 0.4794, 0.0011, 0.8344]], "relaxed_in": "r²SCAN", "starting_structure": "a calculated one from the Alexandria database"}, "ground_state": {"method": "r²SCAN", "program": "our DFT code", "energy_above_hull_meV_per_atom": 130, "magnetic_order": "none"}, "notes_on_the_results": {"notes": ["The remaining notes are on the crystal's structure and ground state.", "The crystal lies 130 meV per atom above another structure of this formula, a measured one (COD 1551940) in space group R-3c."]}, "run_times": {"this_property": ["Our DFT code, r²SCAN single point with density of states (20 atoms, 60 k-points, 693-point k-mesh for the density of states): 59 s on 16 vCPUs (Intel Xeon)."]}}